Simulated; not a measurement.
{"formula": "Au2InGa3", "space_group": "P-4m2", "property": "relaxed structure and formation energy", "method": {"name": "r²SCAN", "program": "our DFT code", "known_error": "On alloys and other crystals with few anions or none in our tests, it missed measured formation enthalpies by 0.05 eV per atom and volumes by 1.5% on average. Its competing phases and elements may have used any of our builds. Put on one zero, their energies agreed within 0.13 meV per atom in nine of ten, but about one magnetic run in fifty ended in another state."}, "notes": ["A learned potential took the relaxation's first steps, and DFT finished it. No distortion of lower symmetry was looked for, except any that an order of spins or orbitals brings, so the crystal may be unstable against one.", "The values with spin–orbit coupling rest on a further run, with no atom moved. All the others leave it out. In our tests on six compounds, our DFT code and VASP differed by 0.01 eV per atom on average in the coupling's effect on the formation energy.", "The hull is built from a list of measured and predicted phases of these elements, in the same method. Most of those were relaxed by a learned potential and then loosely by DFT, which in a few left the potential's cell as it was.", "In our tests the cohesive energies of 22 transition metals missed by 0.4 eV per atom on average, and a compound carries its elements' errors in proportion.", "The states at the Fermi level are averaged over about 0.1 eV.", "A label such as Ga1 counts that element's sites, in the structure's order.", "The formation energy is relative to fcc Au, tetragonal In and α-Ga.", "Our list of phases has no other structure of this formula, so none was compared."], "structure": {"cell": {"a": 4.389, "c": 6.297}, "sites": [["Au", "2g", 0, 0.5, 0.2657], ["In", "1a", 0, 0, 0], ["Ga", "1b", 0.5, 0.5, 0], ["Ga", "1c", 0.5, 0.5, 0.5], ["Ga", "1d", 0, 0, 0.5]], "relaxed_in": "r²SCAN", "before_relaxation": {"source": "a calculated one from the Open Quantum Materials Database", "space_group": "P-4m2", "cell": {"a": 4.48, "c": 6.352}, "sites": [["Au", "2g", 0, 0.5, 0.2661], ["In", "1a", 0, 0, 0], ["Ga", "1b", 0.5, 0.5, 0], ["Ga", "1c", 0.5, 0.5, 0.5], ["Ga", "1d", 0, 0, 0.5]]}}, "values": {"formation_energy_eV_per_atom": -0.223, "energy_above_hull_meV_per_atom": 23, "cohesive_energy_eV_per_atom": 3.18, "band_gap_eV": 0.0, "states_at_fermi_level_per_eV_per_atom": 0.3, "unenhanced_sommerfeld_coefficient_mJ_per_K2_per_mol_of_atoms": 0.7, "density_g_per_cm3": 9.83, "volume_Å3_per_atom": 20.21, "magnetic_order": "none", "formation_energy_with_spin_orbit_eV_per_atom": -0.247, "band_gap_with_spin_orbit_eV": 0.0, "states_at_fermi_level_with_spin_orbit_per_eV_per_atom": 0.3, "dimensions_of_bonding": 3, "is_polar": false, "nearest_neighbours_Å": {"Au–Ga": 2.64, "Au–In": 2.76}, "neighbours": {"Au": "6 Ga (4 at 2.64 and 2 at 2.76 Å) and 2 In at 2.76 Å", "In": "4 Au at 2.76 Å and 6 Ga (4 at 3.10 and 2 at 3.15 Å)", "Ga1": "4 Au at 2.76 Å, 4 In at 3.10 Å and 2 Ga at 3.15 Å", "Ga2": "4 Au at 2.64 Å and 6 Ga (4 at 3.10 and 2 at 3.15 Å)", "Ga3": "4 Au at 2.64 Å, 4 Ga at 3.10 Å and 2 In at 3.15 Å"}, "lowest_mixture_of_other_formulas": [{"formula": "AuGa2", "space_group": "Fm-3m", "share_of_atoms": 0.75, "formation_energy_eV_per_atom": -0.225, "structure_is_from": "the Materials Project"}, {"formula": "AuIn2", "space_group": "Fm-3m", "share_of_atoms": 0.25, "formation_energy_eV_per_atom": -0.312, "structure_is_from": "the Materials Project"}], "energy_above_that_mixture_meV_per_atom": 23}, "notes_on_the_results": {"notes": ["The relaxed crystal is itself among the listed phases, one from OQMD.", "No lower state came from starting with parallel spins."]}, "run_times": {"relaxation_and_ground_state": ["The learned potential PET-MAD, first guess at the structure, which DFT may not use (6 atoms): 14 s on 4 vCPUs (AMD EPYC).", "Our DFT code, r²SCAN single point, 5 runs (6 atoms): from 6 s (256 k-points, light settings) to 13 s (720 k-points) on 4 vCPUs (AMD EPYC), summing to 49 s.", "Our DFT code, r²SCAN relaxation (6 atoms, 294 k-points, 5 steps): 15 s on 4 vCPUs (AMD EPYC).", "Our DFT code, r²SCAN relaxation (6 atoms, 720 k-points, 5 steps): 13 s on 16 vCPUs (AMD EPYC).", "Our DFT code, r²SCAN single point with band energies (6 atoms, 392 k-points, bands at 186 k-points): 21 s on 4 vCPUs (AMD EPYC).", "Our DFT code, r²SCAN single point with density of states (6 atoms, 245 k-points, 1,960-point k-mesh for the density of states): 17 s on 4 vCPUs (AMD EPYC).", "Our DFT code, r²SCAN+SOC single point with density of states (6 atoms, 245 k-points, 1,960-point k-mesh for the density of states): 24 s on 16 vCPUs (AMD EPYC).", "Together these used 18 vCPU-minutes."]}}